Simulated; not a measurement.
{"formula": "TiGe2O6", "space_group": "C2/c", "property": "point defect", "of": {"defect": "Cl on O's site", "site": ["O", "8f", 0.1346, 0.5232, 0.4444]}, "method": {"name": "r²SCAN supercell at one k-point, searched from several starting structures in PBEsol, relaxed in VASP, given its energies by single points in our DFT code, corrected for its size, and set against HSE06's band edges", "program": "VASP 6.6.1 for the supercells' structures, with our DFT code for their energies, our DFT code for the band edges and the permittivity, and pydefect 0.10.1 for the correction", "known_error": "Twenty donors' levels were 0.15 eV from measured ones on average, but the seven deeper than 0.1 eV were 0.4 off and the worst 1.4; formation energies were 0.5 eV off for Schottky and Frenkel pairs, nearly all in halides, and a like calculation of neutral oxygen vacancies was 0.8 eV off. All those tests but the oxygen vacancies' had VASP's energies for the supercells, and not our DFT code's. The cells weren't relaxed again in our DFT code, which would usually change the energies only slightly."}, "notes": ["Only the nearest neighbours are listed, so longer bonds may be left out. In such a compound of Ti, HSE06's gap may be too wide as well as too narrow, and the levels' depths err with it. The edges' error also passes into the formation energies of charged states, and of those with a shallow or localised carrier.", "The remaining notes are on the crystal's structure and ground state.", "In a wide-gap oxide of Ti, V, Nb, Ta, Mo or W, the gap in r²SCAN is typically 0 to 15% below the measured edge of absorption, by our tests."], "caution": "Some of these results are doubtful; see the notes after them.", "structure": {"cell": {"a": 9.969, "b": 8.89, "c": 5.554, "beta": 109.84}, "sites": [["Ti", "4e", 0, 0.1019, 0.25], ["Ge", "8f", 0.2049, 0.4139, 0.2572], ["O", "8f", 0.1075, 0.0681, 0.6251], ["O", "8f", 0.1346, 0.5232, 0.4444], ["O", "8f", 0.1418, 0.23, 0.2448]], "relaxed_in": "r²SCAN", "starting_structure": "a calculated one from the Materials Project"}, "values": {"host_band_gap_eV": 5.13, "stable_charges": [1], "further_charges_may_be_stable": true, "transition_levels": [], "formation_energy_with_fermi_level_at_valence_band_top_eV": {"+1": -2.35}, "formation_energy_with_fermi_level_in_mid_gap_eV": 0.22, "growth_for_these_energies": {"favours_the_defect": "most", "chemical_potentials_from_elements_at_0_K_eV": {"Cl": -1.37, "O": -2.73}, "in_equilibrium_with": ["the phases into which the crystal would decompose, in its place", "elemental Ge", "solid GeO₂ from the Materials Project", "solid GeCl₄ from the Materials Project"]}}, "ground_state": {"method": "r²SCAN", "program": "our DFT code", "energy_above_hull_meV_per_atom": 51, "magnetic_order": "none"}, "notes_on_the_results": {"notes": ["Charges from +1 to −1 were calculated, in a supercell of 72 atoms whose images lie 10.0 Å apart. There, at one mean-value k-point, away from Γ, VASP relaxed 14 defect structures with PBEsol, and then, with r²SCAN, the best at each charge that the defect held. A relaxation stops, often at its first step in the second functional, once it is predicted to gain under 4 meV more in the first or 8 meV in the second, and that gain is counted. One that runs out of steps may have up to 50 meV left. The size correction (after Kumagai and Oba) uses a static permittivity of 9.3 to 13.0 by axis. Of the two sites on which it settled, it is on the one that is lowest at a charge of +1, by 0.08 eV in PBEsol. Its other charges were started only there, and on another site its levels may differ.", "Aligned by the mean electrostatic potential, HSE06's valence-band top lies 0.80 eV below r²SCAN's, and its conduction-band bottom 0.53 eV above r²SCAN's, whose gap is 3.80 eV with the supercell's settings. Unless it is said below, a deep level stays put while those edges move, so its depth changes by that edge's shift.", "The formation energies and levels are from single points in our DFT code with r²SCAN, at the same k-point, on the structures that VASP relaxed: the perfect cell's and the defect's at charges of +1, 0 and −1. The elements' energies are our DFT code's too, as the chemical potentials are. The structures, the spins, the orbitals that decide which states count and the relaxation that follows a capture are VASP's. So are r²SCAN's own gap and band edges above.", "At a charge of +1, it has 2 Ge at 2.17 to 2.40 Å, where O had 2 Ge at 1.73 Å, and lies 0.4 Å off the site. At a charge of −1, it has 1 Ge at 2.07 Å, where O had 2 Ge at 1.73 Å (of which 1 Ge is now 3.41 Å away), and lies 0.8 Å off the site, and one Ge atom has moved 1.3 Å away from the defect's site.", "These energies put the crystal 51 meV per atom above its competing phases of other formulas, so it is taken as level with them, which narrows the chemical potentials' range or fixes them.", "The following capture's numbers are only for information, and aren't settled, since the energy of one of its two charges isn't. At a charge of −1 the defect can capture a hole from the valence-band top, which frees 3.46 eV. The atoms then move, by 8.8 amu^½ Å in mass-weighted distance, and give 1.13 eV to phonons, so the emission peaks at 2.33 eV. Of that relaxation, 0.27 eV is the correction for the cell's size, mostly for the ions' polarisation beyond it. The motion and its forces are only those within the cell. By the forces that set off that motion, the phonons' mean energy is 64 meV, and so the Huang–Rhys factor is 18. That makes the band 0.63 eV wide at half its height in the cold, and 0.69 eV at 300 K. The two states' parabolas cross 1.2 eV up, which is the classical barrier to capture without light. Any error in HSE06's gap passes into these energies. This capture is at the level (0/−1), 3.46 eV above the valence-band top and 1.66 eV below the conduction-band bottom. That isn't among the levels above, since the state at a charge of 0 misses being stable by 0.48 eV where it comes nearest. In that state, with one unpaired electron and 39% of the atoms' spin on one Ge, it has 1 Ge at 2.08 Å, where O had 2 Ge at 1.73 Å (of which 1 Ge is now 3.27 Å away), and lies 0.9 Å off the site, and one Ge atom has moved 1.1 Å away from the defect's site.", "At a charge of +1 at least one starting structure didn't settle, or rearranged the whole cell, and is left out. It didn't settle on every site, so a lower one may have been missed.", "At a charge of −1, but for the move of the conduction-band bottom to HSE06's, electrons are bound hardly more deeply than in the perfect crystal, if at all, and may lie on the host. So that charge isn't counted. Whether a charge more negative than +1 is stable isn't known, since that turns on an energy that this method can't give.", "These numbers aren't settled, and are only for information. With the Fermi level at the valence-band top, the formation energy came out at 2.09 eV at a charge of 0 and 5.55 eV at −1. Counted from the valence-band top, the runs put the level (+1/−1) at 3.95 eV.", "Cl₂ and O₂ are taken as no richer than at 1000 K and 1 bar, and all else is at 0 K. With the Fermi level less than 2.35 eV above the valence-band top its energy is below zero, so it would form until it had pushed the Fermi level back. No growth is in equilibrium with so unstable a crystal. Its own atoms' chemical potentials are on average 0.05 eV higher than those that are used, and one element's may be many times that, which would shift the formation energies, but not the levels. The supercell's shape and volume were held, and the strain around this Cl reaches its images, so the formation energies may be too high or too low.", "The remaining notes are on the crystal's structure and ground state.", "The crystal's relaxation moved far from the starting structure."]}, "run_times": {"this_property": ["Our DFT code, r²SCAN single point, 5 runs: from 6 s (18 atoms, 36 k-points) to 55 s (72 atoms, 1 k-point, spin-polarised) on 4 vCPUs, summing to 2.5 min.", "Our DFT code, HSE06 single point with band energies (18 atoms, 30 k-points, bands at 3 k-points): 42 s on 16 vCPUs (AMD EPYC).", "Our DFT code, r²SCAN single point with band energies (18 atoms, 90 k-points, bands at 4 k-points): 39 s on 4 vCPUs (AMD EPYC 7R43).", "Our DFT code, r²SCAN DFPT Γ-point phonons, permittivity and Born charges with their ground state (18 atoms, 36 k-points, further k-points of its own for the field's response): 60 s on 16 vCPUs (Intel Xeon).", "pydefect, finite-size charge corrections, 13 runs: 1 to 3 s each on 4 vCPUs, summing to 27 s.", "Its runs, timed or not, include those on the perfect crystal, and any on an element, but not those behind its hull of competing phases."]}}